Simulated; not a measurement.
{"conductor": "RhSi (MnP type)", "space_group": "Pnma (62)", "shape": "a free-standing wire along [100]", "atoms_in_the_bare_cut's_repeat": "Rh6Si6", "nominal_diameter_nm_at_r²SCAN's_lattice": 0.61, "series": ["The wires of RhSi (MnP type) along [100]"], "about": "The ballistic conductance counts the channels that are open along the current, with the atoms at rest. It's the most that this perfect periodic structure could pass, with ideal contacts, and isn't a resistivity: a real line conducts far less once it's longer than a mean free path, and roughness can scatter its surface's states most.", "method": "Plane-wave PAW DFT in VASP, in r²SCAN, PBEsol, RPBE and PBEsol+SOC, at 450 eV, with the datasets Si and Rh_pv, about 11 Å of vacuum and no dipole correction. The structure is r²SCAN's, and in PBEsol and RPBE it's scaled evenly to that method's own bulk volume, without being relaxed again. PBEsol+SOC adds spin–orbit coupling to PBEsol's converged potential, without further self-consistency. The self-consistent run, which gives the work function, has a Gaussian smearing of 0.06 eV, and k-points that span 60 Å or more. In its fixed potential we took the bands and their slopes at 52 k-points in r²SCAN, on a mesh that is 5 times as fine near the Fermi level. Our own script then continued each level linearly across its cell of that mesh, found the chemical potential at 300 K, and averaged the number of open channels over the electrons' energies. The bulk's values are calculated likewise, along the same direction. The nominal diameter and cross-section are those of a cylinder that holds the conductor's atoms at the bulk's mean volume for an atom. The excess energy is at 0 K, over as much of the bulk crystal as its atoms make. 1 fΩ m² is 10⁻¹⁵ Ω m², and one quantum is 77.5 µS.", "structure_found_by": "Of the round cuts of about this diameter through the crystal, we took the one that breaks the fewest bonds for its girth and keeps near the formula, by a count of bonds and not by DFT. It keeps r²SCAN's bulk lattice along its axis, in the shortest repeat. PBEsol relaxed all its atoms, both as cut and from a shaken start with no symmetry. The shaken one ended no lower, to within 5 meV, so r²SCAN then relaxed the other. Longer repeats and other packings weren't searched, so it needn't be the lowest form, and a real wire might reconstruct or break up. r²SCAN's relaxation has 0.1 eV of smearing, and k-points that span 80 Å or more. With those it also tried a start with parallel moments and one with mixed signs. No moment of 0.1 μB stayed that lowers the cell by 3 meV. r²SCAN's final run at that structure had no spin and a conductance along [100] of 0.609 per fΩ m². Another start ended 4 meV lower, with a largest moment of 0.10 μB and a conductance along [100] of 0.545 per fΩ m². On k-points that span 150 Å, a new start gained 3.1 meV at best. We then relaxed it once more, from that other start, with those k-points and the final run's smearing, and with each stage taking the last one's density. It then lay 3 meV below the first of those two states. The results are all at this last structure, where the other methods start from its moments, and take a start from larger ones only if it ends over 3 meV lower. Another magnetic order may be lower still.", "tests": "Our sums gave free electrons' exact conductance within 1% in one, two and three dimensions, but they can miscount at a node or a small gap, usually upwards, unless the mesh there is very fine. Several metals' bulk conductances are within about 1% of those that a second code, our DFT code, gave by another method, and CoSi's and CuAl2's within 3%. A finer mesh moved most tested bulks' by at most about 1%. In six wires, of Cu, Ru, Mo, NiAl, CoSi and NbAs, a cutoff of 600 eV, 5 Å more vacuum or denser k-points in the self-consistent run moved r²SCAN's conductance by at most 1.3%, its excess energy by 0.2% and its work function by 0.09 eV (2%). Two other settings matter more. ", "lab_check": "The conductance hasn't been checked against measurements. The work functions missed our check, on 24 clean faces of ten elements, in films of 1.5 nm or more, against Derry, Kern and Worth's recommended values (as arXiv:1902.07811 quotes them). On average r²SCAN's were 0.28 eV (5.9%) off, PBEsol's 0.20 eV (4.2%) and RPBE's 0.41 eV (8.7%), mostly too low, where our mark was 5%. Their changes between faces were 38 to 43% off, against a mark of 35%, though about 89% had the right sign.", "doubts": ["Some of these results are doubtful; see the notes after them."], "results": {"r²SCAN": {"ballistic_conductance_along": {"[100]": {"in_quanta_of_2e2_over_h": 2.09, "per_area_of_the_cross_section_per_fOhm_m2": 0.547, "the_bulk's_per_fOhm_m2": 0.117, "over_the_bulk's": 4.68, "quanta_with_the_chemical_potential_shifted_by_eV": {"-0.2": 2.35, "-0.1": 1.79, "+0.1": 2.06, "+0.2": 2.0}, "percent_in_the_up_spin": 49, "conductivity_over_the_bulk's_if_all_states_had_one_lifetime": 10.5}}, "density_of_states_at_the_chemical_potential_per_eV_and_atom_of_the_conductor": 0.618, "the_bulk's_density_of_states": 0.266, "work_function_eV": 4.65, "excess_energy_eV_per_atom": 1.199, "excess_energy_per_nominal_surface_J_m2": 2.16, "moments_in_the_atoms'_spheres_muB": {"least": 0.0, "most": 0.1, "sum": 0.3}}, "PBEsol": {"lengths_scaled_by": 0.9957, "ballistic_conductance_along": {"[100]": {"in_quanta_of_2e2_over_h": 2.47, "per_area_of_the_cross_section_per_fOhm_m2": 0.653, "the_bulk's_per_fOhm_m2": 0.119, "over_the_bulk's": 5.47, "quanta_with_the_chemical_potential_shifted_by_eV": {"-0.2": 2.39, "-0.1": 1.51, "+0.1": 2.04, "+0.2": 2.22}, "conductivity_over_the_bulk's_if_all_states_had_one_lifetime": 11.8}}, "density_of_states_at_the_chemical_potential_per_eV_and_atom_of_the_conductor": 0.899, "the_bulk's_density_of_states": 0.284, "work_function_eV": 4.69, "excess_energy_eV_per_atom": 1.276, "excess_energy_per_nominal_surface_J_m2": 2.31, "moments_in_the_atoms'_spheres_muB": "none"}, "RPBE": {"lengths_scaled_by": 1.0105, "ballistic_conductance_along": {"[100]": {"in_quanta_of_2e2_over_h": 2.44, "per_area_of_the_cross_section_per_fOhm_m2": 0.627, "the_bulk's_per_fOhm_m2": 0.116, "over_the_bulk's": 5.42, "quanta_with_the_chemical_potential_shifted_by_eV": {"-0.2": 2.54, "-0.1": 1.53, "+0.1": 2.04, "+0.2": 2.21}, "conductivity_over_the_bulk's_if_all_states_had_one_lifetime": 12.0}}, "density_of_states_at_the_chemical_potential_per_eV_and_atom_of_the_conductor": 0.921, "the_bulk's_density_of_states": 0.3, "work_function_eV": 4.5, "excess_energy_eV_per_atom": 0.984, "excess_energy_per_nominal_surface_J_m2": 1.73, "moments_in_the_atoms'_spheres_muB": "none"}, "PBEsol+SOC": {"lengths_scaled_by": 0.9957, "ballistic_conductance_along": {"[100]": {"in_quanta_of_2e2_over_h": 2.23, "per_area_of_the_cross_section_per_fOhm_m2": 0.588, "the_bulk's_per_fOhm_m2": 0.118, "over_the_bulk's": 4.98, "quanta_with_the_chemical_potential_shifted_by_eV": {"-0.2": 2.23, "-0.1": 1.34, "+0.1": 2.01, "+0.2": 2.06}, "conductivity_over_the_bulk's_if_all_states_had_one_lifetime": 9.88}}, "density_of_states_at_the_chemical_potential_per_eV_and_atom_of_the_conductor": 0.911, "the_bulk's_density_of_states": 0.286}}, "agreement_on_the_conductance_per_area": {"[100]": {"range_across_methods_as_percent_of_their_mean": 18, "it_is": "above the bulk's in every method"}}, "inside_the_wire": {"about": "In r²SCAN. The shares of the conductance along [100] weigh each state by its projections on the atoms' spheres, which favour d orbitals.", "a_bond_joins_atoms_of_the_ideal_cut_within_A": 2.89, "percent_of_the_bulk's_bonds_lost": 33, "mean_change_in_a_bond's_length_percent": -3.2, "widest_distance_across_between_nuclei_A": 5.0, "percent_of_atoms_that_lost_a_bond": 92, "percent_of_the_conductance_on_those": 99}, "structure_in_r²SCAN": {"repeat_A": [[5.5466, 0.0, 0.0]], "currents'_directions": {"[100]": [1.0, 0.0, 0.0]}, "atoms_A": [["Si", 1.277, 4.225, 6.812], ["Rh", 2.66, 2.462, 7.468], ["Rh", 2.66, 5.988, 7.468], ["Rh", -0.112, 2.824, 8.173], ["Rh", -0.112, 5.626, 8.172], ["Si", 3.627, 4.225, 8.615], ["Si", 4.513, 2.789, 6.016], ["Si", 4.513, 5.661, 6.016], ["Rh", 2.947, 4.225, 5.1], ["Si", 1.735, 2.949, 9.589], ["Si", 1.735, 5.501, 9.589], ["Rh", 0.227, 4.225, 4.797]], "their_moments_muB": [0.0, 0.06, 0.07, 0.0, 0.0, 0.01, 0.01, 0.01, 0.1, 0.01, 0.01, 0.02]}, "notes_on_the_results": {"doubts": ["It has moments in r²SCAN, unlike the bulk in these runs. r²SCAN tends to overestimate a metal's moments, so they may be too large or spurious.", "The methods differ by over half on the largest moment, which is part of their spread.", "In r²SCAN two starts ended in different states of the spins, and this is the lowest that we found."]}, "run_times": ["r²SCAN relaxation of a bulk crystal, in VASP, 2 runs (8 atoms): 137 to 360 s each on 16 vCPUs (AMD EPYC).", "r²SCAN bands of a bulk crystal, in VASP (8 atoms): 3,902 s on 32 vCPUs (AMD EPYC).", "PBEsol relaxation of a bulk crystal, in VASP, 2 runs (8 atoms): 53 to 428 s each on 16 vCPUs (AMD EPYC).", "PBEsol bands of a bulk crystal, in VASP (8 atoms): 1,360 s on 32 vCPUs (Intel Xeon).", "RPBE relaxation of a bulk crystal, in VASP, 2 runs (8 atoms): 86 to 319 s each on 16 vCPUs (AMD EPYC).", "RPBE bands of a bulk crystal, in VASP (8 atoms): 1,220 s on 32 vCPUs (AMD EPYC).", "PBEsol bands with spin–orbit coupling of a bulk crystal, in VASP (8 atoms): 7,324 s on 32 vCPUs (Intel Xeon).", "PBEsol relaxation of a wire, in VASP, 2 runs (12 atoms): 203 to 286 s each on 32 vCPUs (AMD EPYC, Intel Xeon).", "r²SCAN relaxation of a wire, in VASP (12 atoms): 310 s on 32 vCPUs (AMD EPYC).", "r²SCAN single point of a wire, in VASP, 7 runs (12 atoms): 203 to 663 s each on 32 vCPUs (AMD EPYC, Intel Xeon).", "r²SCAN bands of a wire, in VASP, 2 runs (12 atoms): 591 to 1,822 s each on 32 vCPUs (AMD EPYC, Intel Xeon).", "r²SCAN single point of a bulk crystal, in VASP (8 atoms): 361 s on 16 vCPUs (AMD EPYC).", "PBEsol bands of a wire, in VASP, 2 runs (12 atoms): 234 to 699 s each on 32 vCPUs (AMD EPYC).", "PBEsol single point of a bulk crystal, in VASP (8 atoms): 121 s on 16 vCPUs (Intel Xeon).", "RPBE bands of a wire, in VASP, 2 runs (12 atoms): 275 to 533 s each on 32 vCPUs (AMD EPYC, Intel Xeon).", "RPBE single point of a bulk crystal, in VASP (8 atoms): 120 s on 16 vCPUs (Intel Xeon).", "PBEsol bands with spin–orbit coupling of a wire, in VASP, 2 runs (12 atoms): 1,247 to 1,486 s each on 32 vCPUs (AMD EPYC, Intel Xeon).", "r²SCAN relaxation and then bands of a wire, in VASP (12 atoms): 1,283 s on 32 vCPUs (AMD EPYC).", "PBEsol single point of a wire, in VASP (12 atoms): 89 s on 32 vCPUs (AMD EPYC).", "RPBE single point of a wire, in VASP (12 atoms): 99 s on 32 vCPUs (AMD EPYC)."]}